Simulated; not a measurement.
{"series": "Grain boundaries in Ru (hcp): symmetric tilt about [0001]", "what_changes": "the tilt angle, which is 0° on (11-20)", "about": "These values are gathered from the members' own records, and the series may have further members that aren't given here. A pair of members is compared in the methods that have both. The methods disagree on it if two put it in opposite orders, each by more than any stated margin, and it's otherwise too close to tell if one is within that margin. Signs are counted likewise. A percentage is null where the mean size is within the margin. Agreement between methods doesn't show that they're right.", "quantities": [{"quantity": "the boundary's energy, in J/m²", "methods_and_checks": ["DFT at 0 K in the DFT code, on the lowest form that a search with potentials found, but for any that was set aside. r²SCAN relaxed it, and PBEsol and RPBE are single points, scaled to their own bulk volumes. The parted faces keep the boundary's repeat, with no larger reconstruction, and may keep part of the boundary. This sort missed its lab check, of clean boundaries in metals. The median of three of our higher-energy boundaries stood for a polycrystal. The energies were measured hot, and ours are at 0 K. Works of separation are unchecked."], "members": [{"member": "9.4°, Σ37 (43-70)[0001] symmetric tilt boundary", "note": "With all its atoms free, the cleaved cell's thin grains or its second boundary changed, and r²SCAN's work of separation was 4.20 J/m². So the half of it around that boundary was held, which can leave the work a few per cent high. The grains are distorted even in their middles (an atom's neighbours lie up to 0.18 Å from their places), so the two boundaries interact. ", "r²SCAN": 1.404, "PBEsol": 1.461, "RPBE": 1.271}, {"member": "13.2°, Σ19 (32-50)[0001] symmetric tilt boundary", "note": "Few or none of the search's random starts led straight to this form, so a lower one may well exist. With all its atoms free, the cleaved cell's thin grains or its second boundary changed, and r²SCAN's work of separation was 3.87 J/m². So the half of it around that boundary was held, which can leave the work a few per cent high.", "r²SCAN": 1.664, "PBEsol": 1.75, "RPBE": 1.511}, {"member": "21.8°, Σ7 (21-30)[0001] symmetric tilt boundary", "r²SCAN": 1.841, "PBEsol": 1.959, "RPBE": 1.676}, {"member": "27.8°, Σ13 (52-70)[0001] symmetric tilt boundary", "r²SCAN": 1.983, "PBEsol": 2.128, "RPBE": 1.816}, {"member": "38.2°, Σ7 (41-50)[0001] symmetric tilt boundary", "r²SCAN": 2.053, "PBEsol": 2.178, "RPBE": 1.87}, {"member": "42.1°, Σ31 (51-60)[0001] symmetric tilt boundary", "note": "Few or none of the search's random starts led straight to this form, so a lower one may well exist.", "r²SCAN": 1.982, "PBEsol": 2.091, "RPBE": 1.801}], "agreement": {"margin": 0.02, "all methods": {"on_each_member's_sign": {"agree": 6, "disagree": 0}, "on_each_pair's_order": {"agree": 14, "disagree": 0, "too_close_to_tell": 1}}, "PBEsol against r²SCAN": {"on_each_member's_sign": {"agree": 6, "disagree": 0}, "on_each_pair's_order": {"agree": 14, "disagree": 0, "too_close_to_tell": 1}, "mean_difference": 0.107, "mean_absolute_difference_as_percent_of_the_mean_size": 5.9, "mean_absolute_difference_in_changes_between_members_as_percent_of_their_mean_size": 13.0}, "RPBE against r²SCAN": {"on_each_member's_sign": {"agree": 6, "disagree": 0}, "on_each_pair's_order": {"agree": 14, "disagree": 0, "too_close_to_tell": 1}, "mean_difference": -0.164, "mean_absolute_difference_as_percent_of_the_mean_size": 9.0, "mean_absolute_difference_in_changes_between_members_as_percent_of_their_mean_size": 7.7}}}, {"quantity": "the work of separation, in J/m²", "methods_and_checks": ["DFT at 0 K in the DFT code, on the lowest form that a search with potentials found, but for any that was set aside. r²SCAN relaxed it, and PBEsol and RPBE are single points, scaled to their own bulk volumes. The parted faces keep the boundary's repeat, with no larger reconstruction, and may keep part of the boundary. This sort missed its lab check, of clean boundaries in metals. The median of three of our higher-energy boundaries stood for a polycrystal. The energies were measured hot, and ours are at 0 K. Works of separation are unchecked."], "members": [{"member": "9.4°, Σ37 (43-70)[0001] symmetric tilt boundary", "note": "With all its atoms free, the cleaved cell's thin grains or its second boundary changed, and r²SCAN's work of separation was 4.20 J/m². So the half of it around that boundary was held, which can leave the work a few per cent high. The grains are distorted even in their middles (an atom's neighbours lie up to 0.18 Å from their places), so the two boundaries interact. ", "r²SCAN": 5.76, "PBEsol": 6.44, "RPBE": 5.06}, {"member": "13.2°, Σ19 (32-50)[0001] symmetric tilt boundary", "note": "Few or none of the search's random starts led straight to this form, so a lower one may well exist. With all its atoms free, the cleaved cell's thin grains or its second boundary changed, and r²SCAN's work of separation was 3.87 J/m². So the half of it around that boundary was held, which can leave the work a few per cent high.", "r²SCAN": 5.46, "PBEsol": 6.07, "RPBE": 4.75}, {"member": "21.8°, Σ7 (21-30)[0001] symmetric tilt boundary", "r²SCAN": 5.22, "PBEsol": 5.75, "RPBE": 4.49}, {"member": "27.8°, Σ13 (52-70)[0001] symmetric tilt boundary", "r²SCAN": 5.01, "PBEsol": 5.47, "RPBE": 4.26}, {"member": "38.2°, Σ7 (41-50)[0001] symmetric tilt boundary", "r²SCAN": 4.73, "PBEsol": 5.21, "RPBE": 4.05}, {"member": "42.1°, Σ31 (51-60)[0001] symmetric tilt boundary", "note": "Few or none of the search's random starts led straight to this form, so a lower one may well exist.", "r²SCAN": 4.77, "PBEsol": 5.25, "RPBE": 4.07}], "agreement": {"margin": 0.04, "all methods": {"on_each_member's_sign": {"agree": 6, "disagree": 0}, "on_each_pair's_order": {"agree": 14, "disagree": 0, "too_close_to_tell": 1}}, "PBEsol against r²SCAN": {"on_each_member's_sign": {"agree": 6, "disagree": 0}, "on_each_pair's_order": {"agree": 14, "disagree": 0, "too_close_to_tell": 1}, "mean_difference": 0.54, "mean_absolute_difference_as_percent_of_the_mean_size": 10.5, "mean_absolute_difference_in_changes_between_members_as_percent_of_their_mean_size": 20.7}, "RPBE against r²SCAN": {"on_each_member's_sign": {"agree": 6, "disagree": 0}, "on_each_pair's_order": {"agree": 14, "disagree": 0, "too_close_to_tell": 1}, "mean_difference": -0.712, "mean_absolute_difference_as_percent_of_the_mean_size": 13.8, "mean_absolute_difference_in_changes_between_members_as_percent_of_their_mean_size": 6.1}}}, {"quantity": "the excess volume, in Å³/Å²", "methods_and_checks": ["DFT at 0 K in the DFT code, on the lowest form that a search with potentials found, but for any that was set aside. r²SCAN relaxed it, and PBEsol and RPBE are single points, scaled to their own bulk volumes. The parted faces keep the boundary's repeat, with no larger reconstruction, and may keep part of the boundary. This sort missed its lab check, of clean boundaries in metals. The median of three of our higher-energy boundaries stood for a polycrystal. The energies were measured hot, and ours are at 0 K. Works of separation are unchecked."], "members": [{"member": "9.4°, Σ37 (43-70)[0001] symmetric tilt boundary", "note": "With all its atoms free, the cleaved cell's thin grains or its second boundary changed, and r²SCAN's work of separation was 4.20 J/m². So the half of it around that boundary was held, which can leave the work a few per cent high. The grains are distorted even in their middles (an atom's neighbours lie up to 0.18 Å from their places), so the two boundaries interact. ", "r²SCAN": 0.12}, {"member": "13.2°, Σ19 (32-50)[0001] symmetric tilt boundary", "note": "Few or none of the search's random starts led straight to this form, so a lower one may well exist. With all its atoms free, the cleaved cell's thin grains or its second boundary changed, and r²SCAN's work of separation was 3.87 J/m². So the half of it around that boundary was held, which can leave the work a few per cent high.", "r²SCAN": 0.21}, {"member": "21.8°, Σ7 (21-30)[0001] symmetric tilt boundary", "r²SCAN": 0.29}, {"member": "27.8°, Σ13 (52-70)[0001] symmetric tilt boundary", "r²SCAN": 0.31}, {"member": "38.2°, Σ7 (41-50)[0001] symmetric tilt boundary", "r²SCAN": 0.29}, {"member": "42.1°, Σ31 (51-60)[0001] symmetric tilt boundary", "note": "Few or none of the search's random starts led straight to this form, so a lower one may well exist.", "r²SCAN": 0.29}]}]}